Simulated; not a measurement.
{"formula": "NaLiCaBr4", "space_group": "Imma", "property": "refractive index and optical absorption", "method": {"name": "r²SCAN+rVV10 by independent particles, moved to HSE06's gap, without excitons, local fields, phonons or spin–orbit coupling", "program": "dft", "known_error": "In our tests on 54 crystals with direct gaps over 1.2 eV, it missed the refractive index measured below the gap by 3% on average, while Abbe numbers were about a quarter too high, and absorption near the edge was often only half the measured."}, "notes": ["The onsets rest on HSE06's gap, which is too narrow in such halides, and leave out excitons, which lower a real edge and so take back part of that error. In our tests on five, that gap lay from 1.5 eV under the measured edge of absorption to 0.3 above it.", "The remaining notes are on the crystal's structure and ground state.", "The gap of a halide in r²SCAN+rVV10 is typically 25 to 35% too narrow, by our tests."], "caution": "Some of these results are doubtful; see the notes after them.", "values": {"refractive_index_at_long_wavelengths": 1.72, "electronic_permittivity": 2.95, "refractive_index_at_589_nm": 1.75, "refractive_index_at_589_nm_by_polarisation": {"along a": 1.74, "along b": 1.75, "along c": 1.75}, "birefringence_at_long_wavelengths": 0.011, "birefringence_at_589_nm": 0.012, "abbe_number": 36, "onset_of_direct_absorption_at_1_per_μm_eV": 5.91, "onset_above_band_gap_eV": 0.13, "onset_of_direct_absorption_at_10_per_μm_eV": 6.61, "direct_absorption_at_589_nm_per_μm": 0, "efficiency_of_an_ideal_solar_cell_0.5_μm_thick_by_direct_absorption_percent": 0.0}, "structure": {"cell": {"a": 8.132, "b": 8.394, "c": 11.669}, "sites": [["Na", "4c", 0.25, 0.25, 0.25], ["Li", "4e", 0, 0.25, 0.6393], ["Ca", "4a", 0, 0, 0], ["Br", "8h", 0, 0.0036, 0.2451], ["Br", "8i", 0.2466, 0.25, 0.9985]], "relaxed_in": "r²SCAN+rVV10", "starting_structure": "a calculated one from the Alexandria database"}, "ground_state": {"method": "r²SCAN+rVV10", "program": "dft", "energy_above_hull_meV_per_atom": 12, "magnetic_order": "none"}, "notes_on_the_results": {"notes": ["Every transition is moved up by 0.60 eV, which makes the least direct gap 5.78 eV, as in HSE06. That is also its band gap.", "The transition across r²SCAN+rVV10's least direct gap, at Γ, is allowed: its Kane energy 2|p|²/m is 1.93 eV, as a mean over polarisations (5.8 along a, 0.00 along b and 0.00 along c).", "Some polarisation reaches 1 per μm at 5.79 eV, and at 6.10 eV all of them do, a spread of 0.31 eV. By axis, it is first reached at 5.79 eV along a, 6.10 eV along b and 5.97 eV along c.", "Up to 13 eV, the mean ε₂, smoothed by 0.1 eV, has peaks of 4.4 at 7.3 eV, 5.6 at 8.7 eV and 3.8 at 11.6 eV.", "Spin–orbit coupling, which is left out, narrows the least direct gap by 0.13 eV, and may move the onsets by as much."]}, "run_times": {"this_property": ["HSE06 single point with band energies (14 atoms, 16 k-points, bands at 3 k-points): 15 s on 16 vCPUs (Intel Xeon).", "r²SCAN+rVV10 single point with independent-particle optics (14 atoms, 48 k-points, 131 bands, k·p interpolation between the k-points): 93 s on 4 vCPUs (Intel Xeon).", "r²SCAN+rVV10 single point with independent-particle optics (14 atoms, 48 k-points, 1 k-point for the optics, 50 empty bands): 41 s on 4 vCPUs (Intel Xeon).", "Together these used 13 vCPU-minutes."]}}